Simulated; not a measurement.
{"material": "amorphous Al₀.₉Nb₀.₁O₁.₆ on GaN", "family": "amorphous insulators on GaN and silicon carbide", "design": {"channel": "GaN", "host": "Al", "guest": "Nb", "share": 0.1, "nitrogen": 0}, "what": "one cell of amorphous Al₀.₉Nb₀.₁O₁.₆", "formula": "Al41Nb5O74", "method": "Quenched from the melt with the learned potential PET-MAD, which also gave the vibrations, and relaxed with its cell in r²SCAN (our DFT code). The gap with vibrations is from one snapshot, so its difference from the gap at rest is noisy. A gap is at Γ. It passes over one filled level for every 20 anions, and up to as many empty ones that are spread over fewer than ten atoms. Our DFT code is version 0.2.0, and VASP is version 6.6.1, in our patched build r10. PET-MAD gives forces in two ways, as the gradient of its energy and by a quicker direct prediction, which needn't agree with it. This cell was quenched with the gradient, and the glasses in the method's own check against measurements with the direct forces. The optical permittivity is from r²SCAN in VASP.", "check_against_measurements": {"summary": "Barriers for holes were compared with 18 photoemission values from three groups, mostly of simple oxides on GaN. A change of insulator within one group's values was 0.63 eV off, against 1.03 eV for predicting no change, but among the metal oxides alone it was hardly better than predicting no change. Barriers for electrons failed the same check (1.6 eV off, no better than no change), and oxynitrides, the interface's own dipole and the other properties are unchecked.", "properties": {"barrier for holes": {"bar": "missed, with an error in a change of 0.63 eV, where 0.5 was allowed and predicting no change gives 1.03", "least_change_taken_as_resolved": "0.65 eV"}}, "failed": {"barrier for electrons": "an error in a change of 1.63 eV, against a bar of 0.50 and 1.60 for predicting no change"}}, "known_limit": "Against 12 measured cases on GaN and SiC, ten of this method's conduction edges were within about 0.8 eV, as often high as low. MgO's was about 3 eV too low, and that of an oxide of Al and Ti 1.5 eV too high. So a change in the barrier for electrons between insulators was no better than predicting none.", "caveats": ["By our own rule, a cell is partly crystallised if its cations' strongest Bragg peak is over half a perfect crystal's. Glassy ones have 0.15 to 0.4 of it, and some lie between.", "The hybrid's gaps of these glasses can miss those of real films by about 2 eV either way. Silica's is 9.9 eV against a measured 8.9 (Afanas'ev and Stesmans, 2000), and MgO's barriers on GaN are 2.3 eV for holes and 0.1 for electrons, against a measured 1.2 and 2.8 (Supardan and colleagues, 2019)."], "quench_ps": 13.8, "partly_crystallised": false, "density_g_cm3": 3.105, "optical_permittivity_zz": 2.787, "gap_ev": {"r2scan": 4.505, "hse06": 5.69, "dielectric_dependent_pbe0": 7.554, "dielectric_dependent_pbe0_with_vibrations": 7.32}, "cations": {"Al": {"anions_around": 4.439, "median_bond_angstrom": 1.803}, "Nb": {"anions_around": 5.0, "median_bond_angstrom": 1.877}}, "largest_force_left_ev_angstrom": 0.027, "structure_from_learned_potential": {"lattice_angstrom": [[11.399, 0.0, 0.0], [0.0, 11.399, 0.0], [0.0, 0.0, 11.399]], "sites_fractional": [["O", 0.4041, 0.5129, 0.4701], ["O", 0.7643, 0.78, 0.2738], ["O", 0.3679, 0.8959, 0.037], ["O", 0.4771, 0.0454, 0.8315], ["O", 0.2633, 0.205, 0.8187], ["O", 0.1188, 0.8987, 0.0876], ["O", 0.1028, 0.1108, 0.438], ["Al", 0.8255, 0.114, 0.2024], ["O", 0.7355, 0.1601, 0.5136], ["O", 0.5998, 0.4592, 0.5577], ["O", 0.4674, 0.9581, 0.2408], ["O", 0.3368, 0.6576, 0.0325], ["O", 0.3359, 0.115, 0.9976], ["O", 0.4602, 0.2868, 0.4909], ["Al", 0.505, 0.8706, 0.5311], ["O", 0.3732, 0.8441, 0.4358], ["Al", 0.5801, 0.0606, 0.2482], ["Al", 0.3916, 0.0343, 0.1175], ["O", 0.8187, 0.5005, 0.6645], ["Nb", 0.9165, 0.4238, 0.0193], ["O", 0.5746, 0.1953, 0.6756], ["Al", 0.6381, 0.7261, 0.35], ["Al", 0.5528, 0.5291, 0.4135], ["Al", 0.3759, 0.6767, 0.4485], ["Al", 0.6019, 0.2531, 0.0312], ["Nb", 0.2086, 0.3491, 0.7378], ["Al", 0.0985, 0.2577, 0.4825], ["O", 0.2639, 0.0239, 0.2171], ["O", 0.8784, 0.7609, 0.0384], ["Al", 0.4818, 0.4393, 0.8471], ["Al", 0.17, 0.8512, 0.7564], ["Al", 0.8615, 0.6891, 0.1926], ["O", 0.0435, 0.8632, 0.8471], ["O", 0.8207, 0.2721, 0.7067], ["Nb", 0.7383, 0.7794, 0.9239], ["Nb", 0.2188, 0.3467, 0.2347], ["Al", 0.7401, 0.0651, 0.9118], ["O", 0.1229, 0.9031, 0.6217], ["O", 0.6803, 0.3722, 0.0979], ["O", 0.4733, 0.7795, 0.8688], ["Al", 0.745, 0.5042, 0.5268], ["O", 0.0973, 0.1026, 0.9923], ["Al", 0.9444, 0.1282, 0.0088], ["O", 0.7976, 0.4115, 0.4161], ["O", 0.6319, 0.8588, 0.432], ["Al", 0.4931, 0.3015, 0.3395], ["O", 0.2183, 0.4692, 0.1318], ["O", 0.0493, 0.3652, 0.7547], ["O", 0.0494, 0.4978, 0.9838], ["Al", 0.8219, 0.2613, 0.4335], ["Al", 0.6666, 0.5306, 0.0526], ["O", 0.2527, 0.4884, 0.8653], ["Al", 0.2018, 0.5576, 0.0013], ["Al", 0.7308, 0.5308, 0.7895], ["O", 0.1166, 0.8719, 0.3832], ["O", 0.1593, 0.3775, 0.3949], ["O", 0.9114, 0.4076, 0.1777], ["O", 0.7262, 0.0145, 0.2649], ["Al", 0.4118, 0.1831, 0.8759], ["O", 0.7251, 0.0453, 0.7443], ["O", 0.246, 0.7261, 0.7487], ["Al", 0.5708, 0.0279, 0.703], ["Al", 0.252, 0.7887, 0.0781], ["O", 0.5651, 0.1667, 0.3538], ["O", 0.8019, 0.2409, 0.2832], ["O", 0.6645, 0.6698, 0.7933], ["O", 0.4778, 0.3039, 0.9397], ["Al", 0.9247, 0.9408, 0.7784], ["Al", 0.2943, 0.5878, 0.75], ["O", 0.7588, 0.5647, 0.1817], ["O", 0.2611, 0.7764, 0.2342], ["O", 0.9491, 0.2632, 0.5252], ["O", 0.9672, 0.0725, 0.1652], ["O", 0.9352, 0.276, 0.9633], ["Al", 0.8196, 0.1265, 0.6444], ["O", 0.6792, 0.9241, 0.9515], ["O", 0.4482, 0.5802, 0.766], ["Al", 0.479, 0.668, 0.9799], ["O", 0.8936, 0.0383, 0.8931], ["Al", 0.4524, 0.4107, 0.5838], ["O", 0.2094, 0.6387, 0.4232], ["O", 0.6672, 0.2016, 0.8988], ["Al", 0.1322, 0.7318, 0.3165], ["O", 0.6304, 0.6937, 0.0352], ["O", 0.1367, 0.7012, 0.005], ["O", 0.7881, 0.5238, 0.9374], ["Nb", 0.0457, 0.9679, 0.4931], ["O", 0.5925, 0.4166, 0.3109], ["Al", 0.6747, 0.2728, 0.7625], ["O", 0.2371, 0.4986, 0.6346], ["O", 0.8319, 0.8188, 0.798], ["Al", 0.9367, 0.3866, 0.644], ["O", 0.1437, 0.2182, 0.1858], ["Al", 0.7578, 0.405, 0.2483], ["O", 0.1962, 0.27, 0.599], ["O", 0.0025, 0.6878, 0.2499], ["O", 0.5585, 0.8714, 0.6851], ["O", 0.4991, 0.661, 0.3371], ["O", 0.4695, 0.7142, 0.5744], ["O", 0.6298, 0.4161, 0.7917], ["O", 0.9389, 0.0276, 0.6494], ["Al", 0.4042, 0.9151, 0.8861], ["Al", 0.3292, 0.9033, 0.3007], ["Al", 0.1228, 0.0517, 0.1465], ["Al", 0.7651, 0.9065, 0.3659], ["O", 0.6924, 0.6146, 0.4373], ["Al", 0.0293, 0.8089, 0.9969], ["O", 0.8907, 0.9416, 0.4383], ["O", 0.5273, 0.5199, 0.9764], ["Al", 0.1544, 0.5116, 0.4999], ["O", 0.5116, 0.0284, 0.5517], ["O", 0.5371, 0.1317, 0.1149], ["O", 0.2601, 0.9547, 0.8311], ["Al", 0.5657, 0.1682, 0.5166], ["Al", 0.5235, 0.7208, 0.7259], ["O", 0.4012, 0.3656, 0.7253], ["O", 0.7826, 0.125, 0.0579], ["Al", 0.2145, 0.0841, 0.9054], ["O", 0.0165, 0.4805, 0.5487], ["O", 0.3731, 0.3013, 0.2476]]}, "structure_after_r2scan": {"lattice_angstrom": [[11.262, -0.191, -0.038], [-0.191, 11.514, 0.139], [-0.038, 0.139, 11.367]], "sites_fractional": [["O", 0.4014, 0.5087, 0.4705], ["O", 0.7614, 0.7835, 0.2708], ["O", 0.3705, 0.893, 0.0397], ["O", 0.4809, 0.0419, 0.8281], ["O", 0.2667, 0.2009, 0.8153], ["O", 0.1192, 0.9017, 0.0879], ["O", 0.1103, 0.1102, 0.4462], ["Al", 0.827, 0.1181, 0.202], ["O", 0.7339, 0.1619, 0.5124], ["O", 0.6002, 0.4537, 0.5533], ["O", 0.4665, 0.9569, 0.2454], ["O", 0.3337, 0.6554, 0.0257], ["O", 0.3403, 0.1061, 0.9933], ["O", 0.4555, 0.2823, 0.4858], ["Al", 0.506, 0.8697, 0.5307], ["O", 0.3747, 0.8392, 0.4377], ["Al", 0.58, 0.0616, 0.2514], ["Al", 0.3937, 0.0301, 0.118], ["O", 0.8212, 0.5038, 0.663], ["Nb", 0.9118, 0.4264, 0.021], ["O", 0.5698, 0.197, 0.6725], ["Al", 0.6371, 0.7268, 0.3519], ["Al", 0.5511, 0.5262, 0.4091], ["Al", 0.3756, 0.6734, 0.451], ["Al", 0.6111, 0.2485, 0.0293], ["Nb", 0.2091, 0.349, 0.7432], ["Al", 0.1018, 0.2554, 0.4856], ["O", 0.265, 0.0239, 0.2174], ["O", 0.8739, 0.7647, 0.0398], ["Al", 0.485, 0.4342, 0.8517], ["Al", 0.166, 0.8461, 0.7625], ["Al", 0.8573, 0.6923, 0.1932], ["O", 0.0393, 0.8668, 0.8507], ["O", 0.82, 0.277, 0.702], ["Nb", 0.7313, 0.7854, 0.9254], ["Nb", 0.2135, 0.3477, 0.2332], ["Al", 0.7406, 0.0682, 0.9089], ["O", 0.1194, 0.8939, 0.6246], ["O", 0.6894, 0.37, 0.0957], ["O", 0.4814, 0.7861, 0.8692], ["Al", 0.7478, 0.503, 0.5237], ["O", 0.1006, 0.1074, 0.9917], ["Al", 0.9472, 0.1328, 0.0087], ["O", 0.799, 0.4111, 0.4146], ["O", 0.6344, 0.8548, 0.4347], ["Al", 0.4907, 0.3007, 0.3336], ["O", 0.206, 0.4693, 0.1287], ["O", 0.0484, 0.3591, 0.7552], ["O", 0.0403, 0.5071, 0.9718], ["Al", 0.8239, 0.2627, 0.4309], ["Al", 0.665, 0.5286, 0.0524], ["O", 0.2461, 0.4825, 0.8676], ["Al", 0.1939, 0.5607, 0.9987], ["Al", 0.7336, 0.5353, 0.7873], ["O", 0.1285, 0.8747, 0.3838], ["O", 0.1593, 0.3771, 0.3947], ["O", 0.9178, 0.4163, 0.1808], ["O", 0.7268, 0.0183, 0.2702], ["Al", 0.4168, 0.1763, 0.8715], ["O", 0.7275, 0.0511, 0.7415], ["O", 0.238, 0.7214, 0.762], ["Al", 0.573, 0.0276, 0.6992], ["Al", 0.2553, 0.7841, 0.079], ["O", 0.5637, 0.1698, 0.3506], ["O", 0.8065, 0.2436, 0.2807], ["O", 0.6653, 0.6698, 0.7891], ["O", 0.4825, 0.2961, 0.937], ["Al", 0.9236, 0.9477, 0.7801], ["Al", 0.2909, 0.5877, 0.7554], ["O", 0.7577, 0.565, 0.181], ["O", 0.2609, 0.7749, 0.2349], ["O", 0.9499, 0.2575, 0.526], ["O", 0.9662, 0.0714, 0.1644], ["O", 0.9369, 0.2808, 0.9697], ["Al", 0.8269, 0.1331, 0.6405], ["O", 0.6782, 0.9284, 0.9555], ["O", 0.4449, 0.5891, 0.7952], ["Al", 0.4729, 0.653, 0.9599], ["O", 0.8953, 0.0449, 0.8928], ["Al", 0.4511, 0.4021, 0.5787], ["O", 0.2096, 0.6382, 0.4252], ["O", 0.6707, 0.203, 0.8936], ["Al", 0.1313, 0.7331, 0.32], ["O", 0.6269, 0.6861, 0.0269], ["O", 0.1313, 0.7034, 0.0121], ["O", 0.7861, 0.5245, 0.9366], ["Nb", 0.0515, 0.9645, 0.4942], ["O", 0.5915, 0.4182, 0.3065], ["Al", 0.6728, 0.2767, 0.7571], ["O", 0.2349, 0.5025, 0.6389], ["O", 0.825, 0.8273, 0.7981], ["Al", 0.9362, 0.3874, 0.6454], ["O", 0.1415, 0.2157, 0.1885], ["Al", 0.7618, 0.4078, 0.2478], ["O", 0.2013, 0.2781, 0.6001], ["O", 0.9974, 0.6921, 0.2561], ["O", 0.5643, 0.8724, 0.681], ["O", 0.4968, 0.6599, 0.3392], ["O", 0.4656, 0.7095, 0.5815], ["O", 0.631, 0.4178, 0.7901], ["O", 0.9438, 0.0334, 0.6494], ["Al", 0.4061, 0.9139, 0.8892], ["Al", 0.3233, 0.9026, 0.305], ["Al", 0.1237, 0.051, 0.1457], ["Al", 0.7673, 0.9058, 0.3648], ["O", 0.6942, 0.6131, 0.4337], ["Al", 0.0276, 0.8116, 0.0011], ["O", 0.8963, 0.9351, 0.4389], ["O", 0.5224, 0.5073, 0.9856], ["Al", 0.1567, 0.5075, 0.4997], ["O", 0.5117, 0.027, 0.5481], ["O", 0.5392, 0.1299, 0.1151], ["O", 0.2604, 0.9511, 0.8319], ["Al", 0.5636, 0.1688, 0.5134], ["Al", 0.5265, 0.7252, 0.728], ["O", 0.4028, 0.3751, 0.7248], ["O", 0.7802, 0.1282, 0.0573], ["Al", 0.2146, 0.0783, 0.9035], ["O", 0.0152, 0.478, 0.5455], ["O", 0.3698, 0.3079, 0.2418]]}, "run_times": ["r²SCAN and HSE06 on the channel's crystal in our DFT code (4 atoms): 11 s on 16 vCPUs (Intel Xeon).", "melt and quench of the insulator on the channel with PET-MAD, 10 runs (302 atoms): 1,630 to 3,047 s each on 16 vCPUs (AMD EPYC).", "r²SCAN relaxation of the stack in our DFT code, 10 runs (392 atoms): 337 to 1,024 s each on 16 vCPUs (AMD EPYC, Intel Xeon).", "melt, quench and vibrations of the glass with PET-MAD, on its energy's gradient, 6 runs (120 atoms): 4,209 to 6,207 s each on 4 vCPUs (AMD EPYC).", "r²SCAN relaxation of the glass in our DFT code, 6 runs (120 atoms): 85 to 287 s each on 16 vCPUs (AMD EPYC, Intel Xeon).", "levels of the glass in our DFT code, once with HSE06 and twice with dielectric-dependent PBE0, 6 runs (120 atoms): 135 to 245 s each on 16 vCPUs (AMD EPYC)."]}